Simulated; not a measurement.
{"formula": "MnS6Br2", "space_group": "C2/m", "property": "band gap", "method": {"name": "HSE06, without phonons or spin–orbit coupling", "program": "dft", "known_error": "We have no test on such magnets, and in our tests on 44 magnetic insulators of 3d metals HSE06 missed the measured gap by 0.7 eV on average."}, "notes": ["Whether the gap is direct is judged in the zone of the magnetic cell, which is twice as large as the crystal's primitive cell and folds its bands.", "Excitations within a partly filled d shell can absorb light far below this gap.", "The remaining notes are on the crystal's structure and ground state.", "r²SCAN+rVV10 can choose the wrong magnetic order, or give one to a crystal that really has none."], "values": {"band_gap_eV": 2.82, "gap_type": "indirect", "least_direct_gap_eV": 3.0}, "structure": {"cell": {"a": 8.624, "b": 12.737, "c": 3.919, "beta": 93.05}, "sites": [["Mn", "2a", 0, 0, 0], ["S", "4i", 0.2981, 0, 0.133], ["S", "8j", 0.1121, 0.3692, 0.1071], ["Br", "4h", 0, 0.1413, 0.5]], "relaxed_in": "r²SCAN+rVV10", "starting_structure": "a calculated one from the Alexandria database"}, "ground_state": {"method": "r²SCAN+rVV10", "program": "dft", "energy_above_hull_meV_per_atom": 46, "band_gap_eV": 2.0, "magnetic_order": "antiferromagnetic"}, "run_times": {"this_property": ["HSE06 single point with band energies (18 atoms, 3×3×3 k-mesh, bands at 7 k-points, spin-polarised): 61 s on 16 vCPUs (Intel Xeon)."]}}